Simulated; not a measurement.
{"formula": "AlTaO4", "space_group": "C2/m", "property": "Seebeck coefficient against doping and temperature", "of": {"carriers": "electrons"}, "method": {"name": "Boltzmann equation at a constant relaxation time, on HSE06's bands with spin–orbit coupling, as our own script fitted them to its levels and r²SCAN's", "program": "The DFT code and BoltzTraP2 26.3.1"}, "notes": ["BoltzTraP2 interpolated the bands from 343 k-points that symmetry leaves distinct, and misses further points near the edges by about 1 meV.", "Each mass is that of one parabolic band with as many electrons and the same conductivity or Seebeck coefficient.", "While one sign of carrier conducts, the coefficient depends on how the relaxation time changes with energy, and not on its length. The second set of values has scattering in proportion to the density of states, which in doped crystals missed measurements by more, nearly always falling short, and sometimes had the wrong sign.", "The highest power factor is sought among the dopings of 10¹⁷ to 10²¹ per cm³ that give the coefficient the carriers' own sign, and leave the Fermi level within 0.5 eV of the gap.", "Doping only moves the Fermi level in the static crystal's bands, which is crude at 10²¹ per cm³. Phonon drag and polarons are left out, and whether the crystal can be so doped or so heated isn't calculated.", "The remaining notes are on the crystal's structure and ground state.", "A real form can lie above another if it is made at high pressure or temperature. DFT can also misrank two forms, as r²SCAN puts rutile above anatase, and hcp Co above bcc.", "In a wide-gap oxide of Ti, V, Nb, Ta, Mo or W, the gap in r²SCAN is typically 0 to 15% below the measured edge of absorption, by our tests."], "caution": "Some of these results are doubtful; see the notes after them.", "structure": {"cell": {"a": 12.131, "b": 3.779, "c": 6.457, "beta": 107.69}, "sites": [["Al", "4i", 0.2009, 0, 0.3208], ["Ta", "4i", 0.1057, 0, 0.7334], ["O", "4i", 0.0576, 0, 0.3646], ["O", "4i", 0.1413, 0, 0.026], ["O", "4i", 0.2623, 0, 0.642], ["O", "4i", 0.3585, 0, 0.2974]], "relaxed_in": "r²SCAN", "starting_structure": "a measured one from the Crystallography Open Database"}, "values": {"net_doping_per_cm3": [1e+18, 1e+19, 1e+20, 1e+21], "seebeck_coefficient_microvolt_per_K": {"300 K": [-613, -416, -224, -65], "600 K": [-693, -495, -298, -113], "900 K": [-736, -538, -340, -150]}, "seebeck_coefficient_with_scattering_by_density_of_states_microvolt_per_K": {"300 K": [-562, -365, -180, -54], "600 K": [-657, -459, -264, -89], "900 K": [-701, -502, -305, -114]}, "seebeck_coefficient_by_axis_microvolt_per_K": {"best conducting": {"300 K": [-618, -420, -228, -68], "600 K": [-700, -501, -305, -121], "900 K": [-744, -546, -348, -158]}, "second": {"300 K": [-605, -407, -216, -55], "600 K": [-675, -477, -279, -84], "900 K": [-708, -509, -311, -113]}, "third": {"300 K": [-564, -365, -166, 0], "600 K": [-628, -430, -233, -89], "900 K": [-722, -524, -332, -207]}}, "conductivity_over_relaxation_time_1e18_per_ohm_m_s": {"300 K": [0.021, 0.21, 2.0, 18], "600 K": [0.019, 0.19, 1.9, 17], "900 K": [0.017, 0.17, 1.6, 15]}, "conductivity_over_relaxation_time_by_axis_1e18_per_ohm_m_s": {"best conducting": {"300 K": [0.045, 0.45, 4.5, 42], "600 K": [0.042, 0.42, 4.2, 40], "900 K": [0.039, 0.39, 3.9, 36]}, "second": {"300 K": [0.016, 0.16, 1.6, 13], "600 K": [0.013, 0.13, 1.3, 11], "900 K": [0.011, 0.11, 1.0, 8.2]}, "third": {"300 K": [0.0011, 0.011, 0.098, 0.28], "600 K": [0.00062, 0.0061, 0.056, 0.28], "900 K": [0.00044, 0.0044, 0.042, 0.32]}}, "fermi_level_above_the_conduction_band_bottom_eV": {"300 K": [-0.12, -0.06, 0.01, 0.13], "600 K": [-0.3, -0.18, -0.05, 0.12], "900 K": [-0.49, -0.31, -0.13, 0.09]}, "conductivity_mass_in_electron_masses": {"300 K": [1.4, 1.4, 1.4, 1.6], "600 K": [1.5, 1.5, 1.5, 1.7], "900 K": [1.7, 1.7, 1.7, 1.9]}, "seebeck_mass_in_electron_masses": {"300 K": [2.5, 2.5, 2.5, 2.2], "600 K": [2.3, 2.3, 2.3, 2.1], "900 K": [2.2, 2.2, 2.2, 2.0]}, "highest_power_factor_over_relaxation_time_1e10_W_per_m_K2_s": {"300 K": 12, "600 K": 25, "900 K": 34}, "doping_at_that_power_factor_per_cm3": {"300 K": 3e+20, "600 K": 5e+20, "900 K": 7e+20}, "seebeck_coefficient_at_that_power_factor_microvolt_per_K": {"300 K": -149, "600 K": -166, "900 K": -174}, "gap_of_these_bands_eV": 5.78}, "ground_state": {"method": "r²SCAN", "program": "dft", "energy_above_hull_meV_per_atom": 7, "magnetic_order": "none"}, "notes_on_the_results": {"notes": ["The bands are r²SCAN's, corrected by a fit to HSE06's own levels at 53 k-points. Near the edges the fit misses a point that is left out of it by about 2 meV, on average.", "The bands have a gap of 5.78 eV, against a gap of 4.66 eV in r²SCAN with spin–orbit coupling.", "Within 0.3 eV of their bottom, the conduction bands have minima at the zone-boundary point k = (0, 0, 0.5) (one valley). Here k is in the reciprocal axes of the conventional cell. Valleys with a barrier of under 15 meV between them count as one.", "The values without an axis are for grains of all orientations side by side. In so low a symmetry the axes are the conductivity's principal ones, which are found anew at each doping and temperature. It can conduct under 5% as well along the third as it does at best, so the coefficient there is of little use.", "The remaining notes are on the crystal's structure and ground state.", "The crystal lies 7 meV per atom above another structure of this formula, a measured one (COD 9004254) in space group Pbcn."], "on_the_method": {"known_error": "In our only tests with gaps over 1 eV in r²SCAN, on three oxides and TiCoSb, whose gaps reach 2.2 eV, it fell short of all 14 measured coefficients, typically by a third."}}, "run_times": {"this_property": ["r²SCAN+SOC single point with band energies, 5 runs (12 atoms, 72 k-points): from 8 s (bands at 13 k-points) to 18 s (bands at 135 k-points) on 16 vCPUs (AMD EPYC), summing to 60 s.", "Gaussian-process model of a hybrid's correction to the bands, 3 runs: 1 to 2 s each on 4 vCPUs (AMD EPYC), summing to 5 s.", "HSE06+SOC single point with band energies, 2 runs (12 atoms, 36 k-points, light settings): 84 s (bands at 18 k-points) and 85 s (bands at 22 k-points) on 16 vCPUs (AMD EPYC).", "BoltzTraP2, band interpolation and Boltzmann transport (12 atoms, 11 bands, 343 irreducible k-points): 4 s on 4 vCPUs (AMD EPYC).", "BoltzTraP2, band interpolation and search for valleys (12 atoms, 11 bands, 343 irreducible k-points): 2 s on 4 vCPUs (AMD EPYC).", "Together these used 62 vCPU-minutes."]}}